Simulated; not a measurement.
{"reaction": "Ga(NMe2)2(OiPr) → Ga(NMe2)2 + OiPr", "what": "Loss of OiPr from bis(dimethylamido)(isopropoxo)gallium as a radical, in the gas", "ligands": {"NMe2": "dimethylamido", "OiPr": "isopropoxo"}, "about": "Each species is calculated as one uncharged molecule in vacuum, in its lowest form found, whatever its form in a real solid, liquid or vapour. Molecules are chosen to fill series, and some have never been made.", "series": ["Loss of OiPr from M(NMe2)2(OiPr) as a radical, in the gas", "Loss of X from Ga(NMe2)2X as a radical, in the gas", "Loss of OiPr from Ga(OiPr)Z2 as a radical, in the gas", "Loss of OiPr from Ga(OiPr)ₙ(NMe2)₃₋ₙ as a radical, in the gas"], "method": {"program": "The DFT code, in Gaussian basis sets, with all electrons and scalar relativity (X2C).", "structures": "Shapes, conformers and spins were searched with the learned potential OrbMol-v2. The lowest few of each spin were then relaxed in PBE0-D3(BJ), which also gave the harmonic vibrations. That used x2c-TZVPPall on C and H, and the energies' basis on other atoms.", "energies": "Single points on those structures, each with a search for lower electronic states, in x2c-TZVPPall (quadruple zeta from K on) with added diffuse functions, and with no counterpoise correction. Open shells are unrestricted, and so is a singlet where that lowers it. Each species has the spin that is lowest in ωB97M-V, which is the main method. ωB97M(2) is a double hybrid.", "CCSD(T)": "On restricted Hartree–Fock orbitals, in x2c-TZVPPall, plus MP2's change on going to x2c-QZVPPall with added diffuse functions. Hf to Hg instead have cc-pwCVTZ-PP and cc-pwCVQZ-PP, with core potentials. The valence is correlated, with any shells just under it, and the rest is frozen. It isn't extrapolated to a complete basis.", "thermal_terms": "An ideal gas at 1 bar, of rigid rotors with PBE0-D3(BJ)'s unscaled harmonic vibrations. The entropy of modes under about 100 cm⁻¹ is damped by Grimme's formula. Only one conformer counts, so entropies and free energies of floppy molecules are rough. All the methods share these terms, and the spin–orbit shift.", "charges_and_bond_orders": "Intrinsic charges and spin populations come from the DFT code's own form of intrinsic atomic orbitals, and bond orders are Wiberg–Mayer indices in similar orbitals.", "spin_orbit_coupling": "Only degenerate radicals' first-order lowering is counted, from their PBE0 orbitals, or for a free atom from the DFT code's built-in PBE atom."}, "check_against_measurements": "This reaction counts as unchecked, as the check had too few cases like it. On 36 measured main-group bond enthalpies (nearly all to H, halogens or alkyls, and none of them to Ga or In), ωB97M-V is off by a mean of 10 kJ/mol (3.1%), and passes the marks that were set beforehand.", "check_of_the_search": "Of 139 random reactions that were searched again, with 2.5 times the effort and other random starts, 0 of 263 species and 2 of 32 saddles came out over 4 kJ/mol lower. The largest fall in a barrier was 41 kJ/mol (13%). The reaction enthalpies moved by a mean of 0.1 kJ/mol (0.04%). That leaves out 1 whose repeat hadn't ended.", "products_less_reactants": {"enthalpy_at_298_K_kJ_per_mol": {"ωB97M-V": 380.8, "PBE0-D3(BJ)": 362.0, "r²SCAN-D4": 351.9, "ωB97M(2)": 389.3, "CCSD(T)": 395.4}, "agreement": "The 5 values agree on its sign. They span 44 kJ/mol, or 11% of ωB97M-V's.", "its_parts_kJ_per_mol": {"ωB97M-V electronic energy": 392.9, "spin–orbit shift": 0.0, "PBE0-D3(BJ) zero-point energy": -12.5, "heating to 298 K": 0.4}, "PBE0-D3(BJ)_entropy_at_298_K_J_per_mol_K": 188, "ωB97M-V_Gibbs_energy_at_1_bar_kJ_per_mol": {"298 K": 325, "500 K": 284, "700 K": 243}, "D3(BJ)_dispersion's_part_of_PBE0's_value_kJ_per_mol": 13.5}, "the_broken_bond_in_PBE0-D3(BJ)": {"ligand": "OiPr", "distances_Å": {"Ga–O": 1.783}, "bond_order": 0.82, "relaxed_force_constant_N_per_m": 348, "ligand's_intrinsic_charge_e": -0.43, "ligand's_Bader_charge_e": -0.66, "electronic_energy_to_part_the_unrelaxed_fragments_kJ_per_mol": 385, "their_relaxation_afterwards_kJ_per_mol": {"the rest": -7, "the ligand": -5}}, "ceilings_on_the_rate": {"method": "A rough ceiling, as no path was searched: the equilibrium constant, times the rate at which the two products would rejoin if every collision of hard spheres 5 Å across did so, and at most kT/h. A barrier to rejoining, a change of spin or the need to line up makes the real rate lower, perhaps by powers of ten. It's the forward rate alone, in the high-pressure limit, so a small molecule at a reactor's pressure can be far slower, and a surface far faster. The rates aren't checked against measurements, and an error of 10 kJ/mol changes one 8-fold at 300 °C. The methods share their entropies, whose error can be tenfold too, and isn't in the spread.", "200 °C": {"log10_of_the_rate_per_s": {"ωB97M-V": -22.2, "PBE0-D3(BJ)": -20.1, "r²SCAN-D4": -19.0, "ωB97M(2)": -23.1, "CCSD(T)": -23.8}, "spread_across_methods_in_powers_of_ten": 4.8, "in_ωB97M-V": {"set_by": "the products' parting", "ΔH_kJ_per_mol": 379, "log10_of_the_prefactor_of_exp(−ΔH/RT)_per_s": 19.7}}, "300 °C": {"log10_of_the_rate_per_s": {"ωB97M-V": -14.8, "PBE0-D3(BJ)": -13.1, "r²SCAN-D4": -12.2, "ωB97M(2)": -15.6, "CCSD(T)": -16.1}, "spread_across_methods_in_powers_of_ten": 4.0, "in_ωB97M-V": {"set_by": "the products' parting", "ΔH_kJ_per_mol": 378, "log10_of_the_prefactor_of_exp(−ΔH/RT)_per_s": 19.7}}, "400 °C": {"log10_of_the_rate_per_s": {"ωB97M-V": -9.6, "PBE0-D3(BJ)": -8.2, "r²SCAN-D4": -7.4, "ωB97M(2)": -10.3, "CCSD(T)": -10.8}, "spread_across_methods_in_powers_of_ten": 3.4, "in_ωB97M-V": {"set_by": "the products' parting", "ΔH_kJ_per_mol": 377, "log10_of_the_prefactor_of_exp(−ΔH/RT)_per_s": 19.7}}}, "species": [{"species": "Ga(NMe2)2(OiPr)", "name": "bis(dimethylamido)(isopropoxo)gallium", "formula": "C7H19GaN2O", "spin": "singlet", "starts_relaxed": {"by the learned potential": 32, "by DFT, until clearly higher": 2}, "in_PBE0-D3(BJ)": {"bonds_to_the_centre": [{"ligand": "NMe2", "count": 2, "distances_Å": {"Ga–N": 1.803}, "bond_order": 0.96, "relaxed_force_constant_N_per_m": 383, "ligand's_intrinsic_charge_e": -0.29}, {"ligand": "OiPr", "count": 1, "distances_Å": {"Ga–O": 1.783}, "bond_order": 0.82, "relaxed_force_constant_N_per_m": 348, "ligand's_intrinsic_charge_e": -0.43}], "angles_degrees": {"N–Ga–N": [125], "N–Ga–O": [112, 123]}, "centre's_charge_e": {"intrinsic": 1.03, "Bader": 1.73}, "dipole_moment_D": 1.33, "highest_filled_level_eV": -5.87, "orbital_gap_eV": 5.57, "zero_point_energy_kJ_per_mol": 687.6, "entropy_at_298_K_J_per_mol_K": 540, "strongest_harmonic_infrared_bands_[cm⁻¹,km/mol]": [[1018, 343], [1171, 101], [1248, 128], [2970, 466], [3000, 208]], "atoms_Å": "Ga 0.000 0.000 0.000; C 2.003 -1.999 -0.088; N 1.590 -0.683 -0.504; C 2.577 0.006 -1.289; H 2.190 -2.656 -0.951; H 1.236 -2.463 0.533; H 2.933 -1.961 0.498; H 2.265 1.027 -1.511; H 3.537 0.068 -0.755; H 2.773 -0.502 -2.245; C -0.427 2.017 -2.001; N -0.759 1.484 -0.706; C -1.777 2.241 -0.029; H 0.287 1.377 -2.520; H 0.009 3.025 -1.934; H -1.320 2.094 -2.639; H -2.717 2.264 -0.600; H -1.468 3.284 0.128; H -1.996 1.816 0.952; C -2.963 -1.294 0.387; C -2.130 -0.991 1.620; C -2.318 -2.045 2.693; O -0.755 -0.931 1.319; H -2.661 -2.254 -0.038; H -2.830 -0.520 -0.374; H -4.026 -1.344 0.632; H -2.462 -0.026 2.032; H -2.016 -3.023 2.312; H -3.362 -2.101 3.010; H -1.702 -1.813 3.562"}}, {"species": "Ga(NMe2)2", "name": "bis(dimethylamido)gallium", "formula": "C4H12GaN2", "spin": "doublet", "⟨S²⟩_in_ωB97M-V": 0.754, "starts_relaxed": {"by the learned potential": 32, "by DFT, until clearly higher": 1}, "in_PBE0-D3(BJ)": {"bonds_to_the_centre": [{"ligand": "NMe2", "count": 2, "distances_Å": {"Ga–N": 1.851}, "bond_order": 1.0, "relaxed_force_constant_N_per_m": 199, "ligand's_intrinsic_charge_e": -0.28}], "angles_degrees": {"N–Ga–N": [114]}, "centre's_charge_e": {"intrinsic": 0.55, "Bader": 1.01}, "centre's_intrinsic_spin_population": 0.69, "dipole_moment_D": 0.38, "highest_filled_level_eV": -5.34, "orbital_gap_eV": 2.82, "zero_point_energy_kJ_per_mol": 427.2, "entropy_at_298_K_J_per_mol_K": 428, "strongest_harmonic_infrared_bands_[cm⁻¹,km/mol]": [[991, 196], [1232, 86], [2969, 517], [3003, 172], [3102, 38]], "atoms_Å": "Ga 0.000 0.000 0.000; C 0.332 0.447 -2.834; N 0.897 0.568 -1.516; C 2.331 0.711 -1.534; H -0.748 0.298 -2.781; H 0.761 -0.392 -3.402; H 0.514 1.359 -3.420; H 2.622 1.650 -2.027; H 2.826 -0.107 -2.078; H 2.733 0.729 -0.520; C 1.252 1.977 1.678; N 0.726 0.638 1.579; C 0.385 0.077 2.859; H 0.572 2.654 2.215; H 1.431 2.398 0.688; H 2.207 1.980 2.223; H 1.279 -0.022 3.491; H -0.335 0.697 3.414; H -0.049 -0.918 2.743"}}, {"species": "OiPr", "name": "isopropoxyl radical", "formula": "C3H7O", "smiles": "CC(C)[O]", "spin": "doublet", "⟨S²⟩_in_ωB97M-V": 0.754}], "run_times": ["search over shapes, conformers and spins, with the learned potential OrbMol-v2, 3 runs (11 to 30 atoms): 14 to 137 s each on 4 vCPUs (AMD EPYC, Intel Xeon).", "PBE0-D3(BJ) relaxations and vibrations, in the DFT code (30 atoms): 300 s on 16 vCPUs (AMD EPYC).", "single points in four functionals, with PBE0's charges and bond orders, in the DFT code (30 atoms): 115 s on 16 vCPUs (AMD EPYC).", "PBE0-D3(BJ) relaxations and vibrations, in the DFT code (19 atoms): 188 s on 8 vCPUs (AMD EPYC).", "single points in four functionals, with PBE0's charges and bond orders, in the DFT code (19 atoms): 81 s on 8 vCPUs (AMD EPYC).", "PBE0-D3(BJ) relaxations and vibrations, in the DFT code (11 atoms): 35 s on 4 vCPUs (AMD EPYC).", "single points in four functionals, with PBE0's charges and bond orders, in the DFT code (11 atoms): 49 s on 4 vCPUs (AMD EPYC).", "CCSD(T) in a triple-zeta basis, and MP2 in a quadruple-zeta one, in the DFT code (30 atoms): 47 s on one H200.", "CCSD(T) in a triple-zeta basis, and MP2 in a quadruple-zeta one, in the DFT code, in which at least one calculation stopped for want of memory (19 atoms): 67 s on 16 vCPUs (AMD EPYC).", "CCSD(T) in a triple-zeta basis, and MP2 in a quadruple-zeta one, in the DFT code (19 atoms): 1,063 s on 32 vCPUs (AMD EPYC).", "CCSD(T) in a triple-zeta basis, and MP2 in a quadruple-zeta one, in the DFT code (11 atoms): 95 s on 8 vCPUs (AMD EPYC).", "PBE0-D3(BJ) single points of the two unrelaxed fragments, in the DFT code (19 atoms): 10 s on 8 vCPUs (AMD EPYC)."]}